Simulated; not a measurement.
{"formula": "YNi2B2C", "space_group": "I4/mmm", "property": "relaxed structure and ground state", "method": {"name": "BLYP", "program": "dft", "in_general": "The crystal is relaxed with density functional theory in a plane-wave PAW code, using BLYP, a GGA functional, with spin. DFT starts from a learned potential's guess (PET-MAD or PET-OMat) where that lies near the starting structure, and from the starting structure too where the guess goes far. A few collinear magnetic orders are tried wherever a moment survives, and the relaxation keeps the starting symmetry unless such an order lowers it. All this is at 0 K, for perfectly ordered crystals, without zero-point energy, spin–orbit coupling, a Hubbard U or long-range dispersion forces."}, "structure": {"cell": {"a": 3.59, "c": 10.522}, "sites": [["Y", "2a", 0, 0, 0], ["Ni", "4d", 0, 0.5, 0.25], ["B", "4e", 0, 0, 0.3582], ["C", "2b", 0, 0, 0.5]], "relaxed_in": "BLYP", "starting_structure": "a calculated one from the Materials Project", "before_relaxation": {"space_group": "I4/mmm", "cell": {"a": 3.549, "c": 10.373}, "sites": [["Y", "2a", 0, 0, 0], ["Ni", "4d", 0, 0.5, 0.25], ["B", "4e", 0, 0, 0.3561], ["C", "2b", 0, 0, 0.5]]}}, "values": {"volume_Å3_per_atom": 11.3, "density_g_per_cm3": 5.88, "formation_energy_eV_per_atom": -0.525, "band_gap_eV": 0.0, "magnetic_order": "none"}, "notes_on_the_results": {"notes": ["Relaxed YNi₂B₂C: space group I4/mmm, 6 atoms in the primitive cell, 11.30 Å³ per atom, 5.88 g/cm³", "Neighbours: Y has 4 C at 2.54 Å, 8 B at 2.94 Å, 8 Ni at 3.18 Å and 4 Y at 3.59 Å. Ni has 4 B at 2.13 Å, 4 Ni at 2.54 Å and 4 Y at 3.18 Å [NiB₄ tetrahedron, angles 107 to 115°]. B has 1 C at 1.49 Å and 4 Ni at 2.13 Å. C has 2 B at 1.49 Å (180° apart) and 4 Y at 2.54 Å.", "Formation energy: −0.525 eV per atom, from hcp Y (space group P6_3/mmc), ferromagnetic fcc Ni (space group Fm-3m), α-rhombohedral B (space group R-3m) and graphite (space group P6_3/mmc).", "Magnetism: no moments. No lower state came from starting with parallel or opposed spins.", "Band gap (BLYP): none, so it is a metal. The density of states at the Fermi level, averaged over about 0.1 eV, is 0.61 per eV per atom."]}, "run_times": {"this_calculation": ["BLYP single point, 11 runs: from 3 s (6 atoms, 512 k-points, light settings) to 11 s (12 atoms, 256 k-points, spin-polarised, light settings) on 4 vCPUs, summing to 82 s.", "BLYP relaxation (6 atoms, 576 k-points, 7 steps): 12 s on 4 vCPUs (AMD EPYC).", "BLYP single point with band energies (6 atoms, 800 k-points, bands at 284 k-points): 5 s on 4 vCPUs (AMD EPYC).", "Together these used 6.6 vCPU-minutes."]}}